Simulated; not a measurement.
{"material": "amorphous Ge₂Nd₂O₇ on 4H-SiC", "family": "amorphous insulators on GaN and silicon carbide", "design": {"channel": "4H-SiC", "host": "Ge", "guest": "Nd", "share": 0.5, "nitrogen": 0}, "what": "one cell of amorphous Ge₂Nd₂O₇", "formula": "Nd18Ge18O63", "method": "Quenched from the melt with the learned potential PET-MAD, which also gave the vibrations, and relaxed with its cell in r²SCAN (our DFT code). The gap with vibrations is from one snapshot, so its difference from the gap at rest is noisy. A gap is at Γ. It passes over one filled level for every 20 anions, and up to as many empty ones that are spread over fewer than ten atoms. The optical permittivity is from r²SCAN in VASP.", "check_against_measurements": {"summary": "Barriers for holes were compared with 18 photoemission values from three groups, mostly of simple oxides on GaN. A change of insulator within one group's values was 0.63 eV off, against 1.03 eV for predicting no change, but among the metal oxides alone it was hardly better than predicting no change. Barriers for electrons failed the same check (1.6 eV off, no better than no change), and oxynitrides, the interface's own dipole and the other properties are unchecked.", "properties": {"barrier for holes": {"bar": "missed, with an error in a change of 0.63 eV, where 0.5 was allowed and predicting no change gives 1.03", "least_change_taken_as_resolved": "0.65 eV"}}, "failed": {"barrier for electrons": "an error in a change of 1.63 eV, against a bar of 0.50 and 1.60 for predicting no change"}}, "known_limit": "Against 12 measured cases on GaN and SiC, ten of this method's conduction edges were within about 0.8 eV, as often high as low. MgO's was about 3 eV too low, and that of an oxide of Al and Ti 1.5 eV too high. So a change in the barrier for electrons between insulators was no better than predicting none. Where our DFT code holds a lanthanide's 4f shell in the core, it uses pslibrary's PAW files with an added f projector. That projector was set by agreement with VASP, so a repeat in VASP isn't wholly independent.", "caveats": ["The learned potential treated Nd as La. DFT has Nd with its 4f shell in the core, so the edges leave out any 4f levels.", "By our own rule, a cell is partly crystallised if its cations' strongest Bragg peak is over half a perfect crystal's. Glassy ones have 0.15 to 0.4 of it, and some lie between.", "The hybrid's gaps of these glasses can miss those of real films by about 2 eV either way. Silica's is 9.9 eV against a measured 8.9 (Afanas'ev and Stesmans, 2000), and MgO's barriers on GaN are 2.3 eV for holes and 0.1 for electrons, against a measured 1.2 and 2.8 (Supardan and colleagues, 2019)."], "quench_ps": 14.1, "partly_crystallised": false, "density_g_cm3": 5.644, "optical_permittivity_zz": 3.51, "gap_ev": {"r2scan": 3.866, "hse06": 4.957, "dielectric_dependent_pbe0": 6.04, "dielectric_dependent_pbe0_with_vibrations": 5.824}, "cations": {"Ge": {"anions_around": 4.278, "median_bond_angstrom": 1.769}, "Nd": {"anions_around": 7.222, "median_bond_angstrom": 2.458}}, "largest_force_left_ev_angstrom": 0.05, "structure_from_learned_potential": {"lattice_angstrom": [[11.496, 0.0, 0.0], [0.0, 11.496, 0.0], [0.0, 0.0, 11.496]], "sites_fractional": [["O", 0.5529, 0.5471, 0.8221], ["Nd", 0.4733, 0.3356, 0.2408], ["O", 0.8777, 0.8238, 0.5887], ["O", 0.6668, 0.665, 0.2118], ["Nd", 0.8809, 0.2611, 0.6318], ["Nd", 0.1891, 0.6973, 0.9546], ["O", 0.5384, 0.0881, 0.4875], ["Nd", 0.7925, 0.2301, 0.2612], ["O", 0.4391, 0.5451, 0.2265], ["O", 0.0948, 0.2426, 0.7365], ["Ge", 0.6963, 0.4298, 0.4822], ["O", 0.2931, 0.3046, 0.1146], ["O", 0.4439, 0.2502, 0.6506], ["O", 0.559, 0.6843, 0.6355], ["O", 0.4898, 0.0362, 0.8352], ["Ge", 0.7485, 0.5337, 0.2304], ["Ge", 0.7569, 0.9044, 0.6051], ["Ge", 0.0816, 0.2099, 0.3783], ["O", 0.3163, 0.8343, 0.7929], ["Ge", 0.077, 0.9616, 0.1208], ["O", 0.3229, 0.9802, 0.587], ["O", 0.3969, 0.7003, 0.0429], ["Nd", 0.3146, 0.9598, 0.333], ["Ge", 0.8678, 0.2238, 0.9463], ["O", 0.9281, 0.961, 0.0994], ["O", 0.7447, 0.024, 0.3021], ["O", 0.7789, 0.5328, 0.0569], ["O", 0.6812, 0.5541, 0.4005], ["O", 0.888, 0.5067, 0.275], ["Nd", 0.2566, 0.1811, 0.6158], ["Nd", 0.5194, 0.6843, 0.4153], ["O", 0.0673, 0.3058, 0.4976], ["Ge", 0.145, 0.2517, 0.1151], ["O", 0.8857, 0.2356, 0.0934], ["O", 0.8134, 0.3395, 0.4556], ["O", 0.3474, 0.2274, 0.8899], ["O", 0.6362, 0.8648, 0.5049], ["O", 0.1859, 0.036, 0.7815], ["O", 0.1298, 0.9237, 0.2598], ["Nd", 0.0786, 0.4267, 0.8361], ["Nd", 0.9754, 0.6745, 0.6845], ["Ge", 0.562, 0.2226, 0.5598], ["Ge", 0.6534, 0.5899, 0.7123], ["O", 0.0282, 0.6009, 0.5011], ["O", 0.3433, 0.2956, 0.4123], ["O", 0.4221, 0.5258, 0.4993], ["Nd", 0.9922, 0.9488, 0.4609], ["O", 0.6967, 0.9191, 0.7413], ["Ge", 0.05, 0.1003, 0.7756], ["Nd", 0.7964, 0.8351, 0.2055], ["O", 0.9672, 0.0674, 0.6526], ["O", 0.1995, 0.6252, 0.1521], ["O", 0.6644, 0.4057, 0.2152], ["O", 0.5381, 0.9387, 0.3142], ["O", 0.1576, 0.8874, 0.0139], ["O", 0.1079, 0.8426, 0.6099], ["O", 0.3576, 0.7607, 0.2967], ["Nd", 0.3614, 0.585, 0.7023], ["Ge", 0.5498, 0.0218, 0.1775], ["O", 0.1001, 0.2925, 0.2532], ["O", 0.926, 0.8033, 0.3478], ["O", 0.7727, 0.0337, 0.5232], ["Ge", 0.6491, 0.0002, 0.4178], ["O", 0.3985, 0.0179, 0.1469], ["O", 0.4916, 0.3783, 0.0156], ["O", 0.6733, 0.2142, 0.6617], ["O", 0.9501, 0.7046, 0.1235], ["Ge", 0.2507, 0.8538, 0.6492], ["Nd", 0.5714, 0.5782, 0.0267], ["O", 0.1727, 0.6259, 0.7627], ["O", 0.7852, 0.6434, 0.7518], ["O", 0.232, 0.4284, 0.6044], ["O", 0.5839, 0.3246, 0.4459], ["O", 0.3463, 0.7532, 0.578], ["Nd", 0.3155, 0.0174, 0.9427], ["O", 0.1804, 0.1041, 0.429], ["Ge", 0.0861, 0.4621, 0.5303], ["O", 0.7286, 0.1582, 0.9262], ["Nd", 0.4964, 0.8984, 0.6893], ["O", 0.286, 0.4746, 0.9041], ["O", 0.5833, 0.1678, 0.2066], ["O", 0.8828, 0.327, 0.8383], ["O", 0.9504, 0.1374, 0.3691], ["O", 0.088, 0.3202, 0.9985], ["Nd", 0.5578, 0.2266, 0.8398], ["Ge", 0.3096, 0.4327, 0.4627], ["Nd", 0.0402, 0.6373, 0.2948], ["Ge", 0.8725, 0.6456, 0.0063], ["O", 0.6787, 0.4575, 0.6312], ["Ge", 0.3442, 0.6581, 0.1824], ["O", 0.1541, 0.0998, 0.0953], ["O", 0.9538, 0.0953, 0.8958], ["O", 0.9888, 0.4484, 0.6528], ["O", 0.9844, 0.6136, 0.9065], ["O", 0.1843, 0.4886, 0.3961], ["Ge", 0.3448, 0.3544, 0.9744], ["O", 0.6411, 0.9502, 0.0817], ["Nd", 0.7776, 0.9557, 0.9295], ["O", 0.7725, 0.7599, 0.9813]]}, "structure_after_r2scan": {"lattice_angstrom": [[11.306, 0.012, 0.025], [0.012, 11.335, -0.254], [0.025, -0.254, 11.281]], "sites_fractional": [["O", 0.5558, 0.5511, 0.8255], ["Nd", 0.4618, 0.3303, 0.242], ["O", 0.8887, 0.8212, 0.5866], ["O", 0.6604, 0.666, 0.2112], ["Nd", 0.8821, 0.2719, 0.6324], ["Nd", 0.163, 0.6879, 0.9803], ["O", 0.5484, 0.0831, 0.5125], ["Nd", 0.7908, 0.2205, 0.2399], ["O", 0.4372, 0.54, 0.2453], ["O", 0.1039, 0.2403, 0.7321], ["Ge", 0.6958, 0.4248, 0.479], ["O", 0.2873, 0.2972, 0.1315], ["O", 0.4463, 0.2498, 0.6719], ["O", 0.568, 0.6952, 0.6476], ["O", 0.5103, 0.0322, 0.8553], ["Ge", 0.7362, 0.5321, 0.2375], ["Ge", 0.7628, 0.8985, 0.5962], ["Ge", 0.0756, 0.2088, 0.3722], ["O", 0.3313, 0.8479, 0.7849], ["Ge", 0.0675, 0.9655, 0.1146], ["O", 0.3302, 0.9862, 0.5726], ["O", 0.3878, 0.6879, 0.0532], ["Nd", 0.307, 0.957, 0.3294], ["Ge", 0.8847, 0.2274, 0.9475], ["O", 0.9154, 0.9736, 0.0959], ["O", 0.7348, 0.0236, 0.2899], ["O", 0.7653, 0.5372, 0.0351], ["O", 0.6755, 0.5495, 0.399], ["O", 0.8822, 0.5043, 0.2623], ["Nd", 0.2627, 0.1841, 0.607], ["Nd", 0.5095, 0.6842, 0.4282], ["O", 0.0602, 0.3055, 0.4977], ["Ge", 0.1197, 0.2549, 0.1133], ["O", 0.9459, 0.2478, 0.0905], ["O", 0.809, 0.3259, 0.4419], ["O", 0.3434, 0.2128, 0.8969], ["O", 0.6377, 0.8581, 0.4958], ["O", 0.1855, 0.0237, 0.7651], ["O", 0.1205, 0.9203, 0.2523], ["Nd", 0.0979, 0.4319, 0.8194], ["Nd", 0.9832, 0.6774, 0.6847], ["Ge", 0.5681, 0.2258, 0.5793], ["Ge", 0.6621, 0.5964, 0.72], ["O", 0.0142, 0.5978, 0.4954], ["O", 0.3416, 0.2914, 0.4259], ["O", 0.4301, 0.5241, 0.5236], ["Nd", 0.9919, 0.9491, 0.4508], ["O", 0.7035, 0.926, 0.7347], ["Ge", 0.0517, 0.0972, 0.7603], ["Nd", 0.793, 0.8318, 0.19], ["O", 0.9677, 0.077, 0.6328], ["O", 0.1934, 0.6111, 0.1671], ["O", 0.661, 0.3978, 0.2066], ["O", 0.5244, 0.9492, 0.3182], ["O", 0.148, 0.8857, 0.0025], ["O", 0.1166, 0.8405, 0.5881], ["O", 0.3507, 0.7583, 0.3106], ["Nd", 0.3688, 0.6028, 0.7192], ["Ge", 0.5411, 0.0184, 0.1761], ["O", 0.0958, 0.3061, 0.2601], ["O", 0.9156, 0.7996, 0.3392], ["O", 0.7811, 0.0251, 0.5117], ["Ge", 0.6482, 0.999, 0.4158], ["O", 0.3881, 0.0107, 0.143], ["O", 0.4773, 0.3698, 0.0207], ["O", 0.6816, 0.2248, 0.6834], ["O", 0.962, 0.6975, 0.1049], ["Ge", 0.2563, 0.8644, 0.6422], ["Nd", 0.5575, 0.5601, 0.0321], ["O", 0.1751, 0.6393, 0.7723], ["O", 0.7948, 0.6506, 0.7661], ["O", 0.2278, 0.4324, 0.6175], ["O", 0.577, 0.3209, 0.4584], ["O", 0.3599, 0.7578, 0.5752], ["Nd", 0.3134, 0.0126, 0.9389], ["O", 0.1755, 0.103, 0.4243], ["Ge", 0.0832, 0.4635, 0.5264], ["O", 0.7392, 0.1786, 0.9723], ["Nd", 0.5037, 0.9099, 0.6826], ["O", 0.2944, 0.4741, 0.9004], ["O", 0.5784, 0.1676, 0.1982], ["O", 0.8999, 0.3297, 0.8415], ["O", 0.9478, 0.1295, 0.3459], ["O", 0.137, 0.3312, 0.9846], ["Nd", 0.5522, 0.2274, 0.8638], ["Ge", 0.3143, 0.4342, 0.479], ["Nd", 0.0284, 0.6347, 0.2935], ["Ge", 0.8663, 0.6421, 0.9875], ["O", 0.6991, 0.4649, 0.6304], ["Ge", 0.3397, 0.6491, 0.1951], ["O", 0.1466, 0.1013, 0.0897], ["O", 0.949, 0.0903, 0.8801], ["O", 0.9851, 0.4567, 0.6533], ["O", 0.9857, 0.6003, 0.8931], ["O", 0.1926, 0.4937, 0.406], ["Ge", 0.3168, 0.3454, 0.983], ["O", 0.6318, 0.9368, 0.0806], ["Nd", 0.76, 0.966, 0.9278], ["O", 0.7871, 0.7759, 0.9769]]}, "run_times": ["r²SCAN and HSE06 on the channel's crystal in our DFT code (8 atoms): 8 s on 16 vCPUs (Intel Xeon).", "melt, quench and vibrations of the glass with PET-MAD, 6 runs (99 atoms): 1,148 to 1,833 s each on 4 vCPUs (AMD EPYC, Intel Xeon).", "r²SCAN relaxation of the glass in our DFT code, 6 runs (99 atoms): 255 to 538 s each on 16 vCPUs (AMD EPYC).", "levels of the glass in our DFT code, once with HSE06 and twice with dielectric-dependent PBE0, 6 runs (99 atoms): 263 to 742 s each on 16 vCPUs (AMD EPYC, Intel Xeon).", "melt and quench of the insulator on the channel with PET-MAD, 10 runs (279 atoms): 1,009 to 1,935 s each on 16 vCPUs (AMD EPYC).", "r²SCAN relaxation of the stack in our DFT code, 10 runs (375 atoms): 256 to 653 s each on 16 vCPUs (AMD EPYC, Intel Xeon)."]}